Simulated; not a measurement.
{"formula": "C14H28N4O18S2V2", "space_group": "P-1", "property": "altermagnetism and spin splitting", "method": {"name": "r²SCAN+rVV10", "program": "dft", "known_error": "Its classing of a given order agreed with a second analysis for all 137 antiferromagnets in our tests, so it is as sure as the calculated order and structure."}, "notes": ["These values belong to the calculated collinear order, which may well not be the real one, and another order would have others.", "The remaining notes are on the crystal's structure and ground state.", "Without a U, the gap in r²SCAN+rVV10 of a compound with moments on an open d shell can be several times too narrow.", "r²SCAN+rVV10 can choose the wrong magnetic order, or give one to a crystal that really has none."], "values": {"is_altermagnet": false, "largest_spin_moment_within_a_sphere_μB": 0.69}, "structure": {"cell": {"a": 6.119, "b": 8.553, "c": 12.003, "alpha": 76.92, "beta": 75.5, "gamma": 82.09}, "sites": [["N", "2i", 0.0301, 0.116, 0.0658], ["N", "2i", 0.0684, 0.45, 0.2986], ["H", "2i", 0.0655, 0.4906, 0.3732], ["H", "2i", 0.0971, 0.546, 0.7102], ["H", "2i", 0.0786, 0.9063, 0.7516], ["H", "2i", 0.0646, 0.8728, 0.1481], ["H", "2i", 0.0944, 0.2045, 0.3781], ["H", "2i", 0.1245, 0.7107, 0.8358], ["H", "2i", 0.1161, 0.2017, -0.0044], ["H", "2i", 0.1599, 0.5274, 0.2284], ["H", "2i", 0.2923, 0.3199, 0.1149], ["H", "2i", 0.2816, 0.7753, 0.9699], ["H", "2i", 0.2867, 0.9767, 0.8846], ["H", "2i", 0.3229, 0.9607, 0.0912], ["H", "2i", 0.3393, 0.1219, 0.1945], ["H", "2i", 0.3547, 0.2955, 0.318], ["V", "2i", 0.3625, 0.8089, 0.3873], ["C", "2i", 0.0031, 0.8161, 0.8257], ["C", "2i", 0.159, 0.9542, 0.0732], ["C", "2i", 0.1893, 0.2854, 0.3035], ["C", "2i", 0.1926, 0.8953, 0.9599], ["C", "2i", 0.2181, 0.228, 0.1894], ["C", "2i", 0.3849, 0.4757, 0.5005], ["C", "2i", 0.4263, 0.9599, 0.558], ["O", "2i", 0.1298, 0.8888, 0.3556], ["O", "2i", 0.1858, 0.3624, 0.9054], ["O", "2i", 0.2515, 0.5871, 0.4569], ["O", "2i", 0.3053, 0.856, 0.5535], ["O", "2i", 0.3423, 0.3344, 0.5441], ["O", "2i", 0.3796, 0.5252, 0.7265], ["O", "2i", 0.4107, 0.6098, 0.1259], ["O", "2i", 0.4408, 0.0046, 0.6486], ["O", "2i", 0.455, 0.2322, 0.7651], ["S", "2i", 0.4038, 0.3823, 0.8191]], "relaxed_in": "r²SCAN+rVV10", "starting_structure": "a measured one from the Crystallography Open Database"}, "ground_state": {"method": "r²SCAN+rVV10", "program": "dft", "energy_above_hull_meV_per_atom": 130, "magnetic_order": "antiferromagnetic"}, "notes_on_the_results": {"notes": ["In the calculated order, spins are opposed in all of the V–V pairs at 5.35 Å and in all at 5.61 Å. The real crystal's pattern can be another.", "It isn't an altermagnet, since an inversion takes one spin's atoms to the other's, which makes the two spins' bands the same at every k-point. None of the orders that were searched is one."]}}